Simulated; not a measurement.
{"formula": "CaCuF4", "space_group": "Pnc2", "property": "orbital make-up of the electronic states", "method": {"name": "r²SCAN+U (U = 3 eV on Cu), with Löwdin's projections of the states", "program": "our DFT code", "known_error": "In our tests on eleven compounds of Cr to Ni, VASP's U, which acts on other orbitals than our DFT code's, gave the d states 1 to 9 points more of the valence edge, in one made the lowest empty state another band's, and moved the d states' centre up by up to 0.4 eV and the anion's p down by up to 0.6 in the five where those were compared, while another choice of orbitals often changes a share by 10 to 60% of itself."}, "notes": ["Our DFT code projects the states on free atoms' orbitals, made orthogonal by Löwdin's method, and our own script averages over energy, so counts and shares are approximate.", "A shell's centre is the mean energy of the middle 80% of its filled states, over all its element's atoms, and its marks are the means around their 10% and 90% points. Its count includes its share of the bonds, so a formally empty shell has one too.", "What a shell has below the lowest energy that is counted, as in the 2s bands of N, O and F, is left out, so its count can be short.", "Energies are from the valence-band top, and states are counted down to −12 eV. A shell may have gaps between its marks, so its centre is a mean and needn't be a level. Weight in a distant band can pull a mark far out, and the centre too.", "The U lowers the filled states of the shell that it acts on and raises the empty ones, so these figures depend on its size.", "The shares of the highest filled and the lowest empty state are means over any states that are degenerate with them. Those within 0.3 eV can differ, since a flatter band nearby can outweigh that state.", "The rest of the states lies in shells that aren't named, such as most elements' outer s, or in no orbital, as between the atoms. Most metals' empty p shells aren't projected on, so their neighbours' counts and shares take in part of that weight.", "The empty d shell of Ca is projected on for the shares, and not for the counts.", "The d shell of Ca is wide enough to take in part of the neighbours' states, so its weight in the filled states can be too high.", "The remaining notes are on the crystal's structure and ground state.", "In our tests on five chlorides and bromides, the gap in r²SCAN with a U was up to 1.5 eV too narrow. We have tested no fluoride, whose gap may be several eV too narrow.", "r²SCAN+U can choose the wrong magnetic order, or give one to a crystal that really has none."], "caution": "The crystal's structure or ground state is in some doubt; see the notes after the results.", "values": {"filled_shells": {"Cu 3d": {"electrons_per_atom": 9.1, "centre_eV": -3.14, "lower_mark_eV": -5.3, "upper_mark_eV": -1.1}, "F 2p": {"electrons_per_atom": 5.8, "centre_eV": -3.01, "lower_mark_eV": -4.8, "upper_mark_eV": -1.5}}, "shares_within_0.3_eV_of_the_valence_band_top_percent": {"F 2p": 52, "Cu 3d": 47, "the rest": 1}, "shares_within_0.3_eV_of_the_conduction_band_bottom_percent": {"Cu 3d": 79, "F 2p": 16, "Ca 3d": 1, "the rest": 4}, "shares_of_the_highest_filled_state_percent": {"F 2p": 54, "Cu 3d": 45, "the rest": 1}, "shares_of_the_lowest_empty_state_percent": {"Cu 3d": 81, "F 2p": 12, "the rest": 7}, "other_spins_edge_below_the_valence_band_top_eV": 0.49, "other_spins_edge_above_the_conduction_band_bottom_eV": 2.99, "top_and_bottom_have_opposite_spins": false}, "structure": {"cell": {"a": 5.19, "b": 5.398, "c": 5.344}, "sites": [["Ca", "2a", 0, 0, 0], ["Cu", "2b", 0.5, 0, 0.4113], ["F", "4c", 0.2027, 0.178, 0.3463], ["F", "4c", 0.3007, 0.7191, 0.1819]], "relaxed_in": "r²SCAN+U (U = 3 eV on Cu)", "starting_structure": "a calculated one from the Alexandria database"}, "ground_state": {"method": "r²SCAN+U", "program": "our DFT code", "energy_above_hull_meV_per_atom": 73, "magnetic_order": "ferromagnetic", "kind_of_order_is_decided_in_this_method": false}, "notes_on_the_results": {"notes": ["The remaining notes are on the crystal's structure and ground state.", "The crystal's relaxation moved far from the starting structure.", "The crystal lies 73 meV per atom above another structure of this formula, a measured one (COD 1534090) in space group I4/mcm.", "The magnetic order is undecided, since the lowest states are too close to rank with confidence.", "The gap depends on the order: in r²SCAN+U and on the same k-points, another state, with opposed spins and no net moment, has a gap that is 0.05 eV wider.", "The electrons with a U may settle in several states, and this is the lowest that a search found in this cell."]}, "run_times": {"this_property": ["Our DFT code, r²SCAN+U single point with density of states, 2 runs (12 atoms, 5×5×5 k-mesh, 11×11×11 k-mesh for the density of states, spin-polarised): 46 s to 2.1 min each on 16 vCPUs.", "Of these, the runs added for the analysis of the shells (methods run: r²SCAN+U) used 12 vCPU-minutes.", "Of these, the runs added for the analysis of the band edges (methods run: r²SCAN+U) used 33 vCPU-minutes.", "A calculation may also rest on runs that weren't added for it."]}}